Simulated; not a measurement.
{"formula": "SbP2O6", "space_group": "Cmcm", "property": "Mössbauer parameters", "of": {"nucleus": "121Sb"}, "method": {"name": "r²SCAN", "program": "dft", "known_error": "In our tests its isomer shifts missed 16 measured ones by 0.5 mm/s on average, and its quadrupole couplings missed 83 measured ones of various elements, three of them Sb's, by 10% in the median."}, "notes": ["The parameters are for atoms at rest. Velocities are for the γ ray of 37.13 keV. The coupling is eQVzz, for the ground level's tabulated quadrupole moment Q of −543 mb (Stone, IAEA, INDC(NDS)-0833, 2021).", "The isomer shift is against InSb, from the density at the nucleus by a straight line that is fitted to the measured shifts of 16 sites. In our tests that line put InSb itself at +0.47 mm/s, and not at zero. How well it ranks similar crystals hasn't been tested.", "Spin–orbit coupling is left out, which can move the gradients at and beside Sb. In our tests it moved some heavy elements' by next to nothing, and Bi's in Bi₂Se₃ by over half."], "caution": "The crystal's structure or ground state is in some doubt; see the notes after the results.", "values": {"sites": {"Sb": {"isomer_shift_mm_per_s": -8.33, "quadrupole_coupling_mm_per_s": 28.77, "Vzz_1e21_V_per_m2": -65.6, "asymmetry": 0.24, "Vzz_axis": "along c"}}}, "structure": {"cell": {"a": 11.105, "b": 8.945, "c": 5.031}, "sites": [["Sb", "4c", 0, 0.0867, 0.25], ["P", "8g", 0.1978, 0.413, 0.25], ["O", "8e", 0.3587, 0, 0], ["O", "8g", 0.1446, 0.2597, 0.25], ["O", "8g", 0.1689, 0.9242, 0.25]], "relaxed_in": "r²SCAN", "starting_structure": "a calculated one from the Alexandria database"}, "ground_state": {"method": "r²SCAN", "program": "dft", "energy_above_hull_meV_per_atom": 95, "magnetic_order": "none"}, "notes_on_the_results": {"notes": ["By Löwdin's projections, Sb's valence shell holds 1.82 s and 1.97 p electrons, of which the p orbital along the axis of Vzz holds 0.98 electrons, and the two across it 0.49 each on average. These counts move charge from anions to cations, so they compare only between sites with like neighbours, and to about 0.03 electron. In our tests such counts followed large changes of a gradient, but not always those of about 10%. In a few test crystals an s electron was worth about −19 mm/s of shift, and a p electron +1.", "The remaining notes are on the crystal's structure and ground state.", "The ground state's bands, in r²SCAN, touch or overlap only slightly, and that functional can close a real gap."]}, "run_times": {"this_property": ["r²SCAN single point with electric field gradients, 2 runs (18 atoms): 8 s (336 k-points) and 15 s (792 k-points) on 16 vCPUs (AMD EPYC).", "r²SCAN single point (18 atoms, 336 k-points): 15 s on 16 vCPUs (AMD EPYC).", "Together these used 10 vCPU-minutes."]}}